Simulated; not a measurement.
{"formula": "C12H12ErNaO12", "space_group": "C222_1", "property": "electric field gradients and quadrupole couplings", "method": {"name": "r²SCAN+rVV10", "program": "our DFT code", "known_error": "In our tests on 74 crystals, 83 quadrupole couplings of various elements lay typically 10% from the measured ones, and within 25% four times in five, though small ones can be far off."}, "notes": ["The gradients are for atoms at rest. Vzz is the tensor's principal value of largest size. A coupling is the size of eQVzz/h, for the isotope's tabulated quadrupole moment Q (Stone, IAEA, INDC(NDS)-0833, 2021). A site's number counts its element's sites in the structure's order.", "Our tests had no ²H. Where water or a CH₃, NH₃ or NH₄ group turns, a measured coupling is an average, and can be far smaller.", "Any hyperfine field from the 4f moments of Er is left out.", "The remaining notes are on the crystal's structure and ground state.", "Er is calculated as trivalent, with its 4f electrons held in the core, so their moment and levels are left out. Its PAW file is pslibrary's, regenerated with an added f projector that was set by agreement with VASP.", "The gap in r²SCAN+rVV10 is usually too narrow, but the 4f levels that are left out, above all Pr's and Tb's, can really lie inside a wide gap, and make the real one narrower still."], "caution": "Some of these results are doubtful; see the notes after them.", "structure": {"cell": {"a": 6.766, "b": 30.216, "c": 7.345}, "sites": [["Na", "4b", 0, 0.1425, 0.25], ["Er", "4b", 0, 0.6959, 0.25], ["H", "8c", 0.1208, 0.1036, 0.5956], ["H", "8c", 0.108, 0.0981, 0.9121], ["H", "8c", 0.1096, 0.3501, 0.387], ["H", "8c", 0.1837, 0.0524, 0.2435], ["H", "8c", 0.1838, 0.0299, 0.7612], ["H", "8c", 0.2234, 0.2923, 0.2288], ["C", "4b", 0, 0.4158, 0.25], ["C", "4b", 0, 0.4651, 0.25], ["C", "4b", 0, 0.5571, 0.25], ["C", "4b", 0, 0.6061, 0.25], ["C", "8c", 0.0919, 0.2872, 0.3126], ["C", "8c", 0.11, 0.2435, 0.4128], ["C", "8c", 0.1785, 0.4883, 0.2561], ["C", "8c", 0.179, 0.4659, 0.7458], ["O", "8c", 0.01, 0.1006, 0.5131], ["O", "8c", 0.0447, 0.2421, 0.5719], ["O", "8c", 0.0764, 0.321, 0.4462], ["O", "8c", 0.1595, 0.3954, 0.2854], ["O", "8c", 0.1617, 0.3727, 0.7565], ["O", "8c", 0.1859, 0.2109, 0.3307]], "relaxed_in": "r²SCAN+rVV10", "starting_structure": "a measured one from the Crystallography Open Database"}, "values": {"sites": {"Na": {"Vzz_1e21_V_per_m2": -0.64, "asymmetry": 0.24, "Vzz_axis": "at 47° to its shortest bond (to O)", "isotope": "23Na", "quadrupole_coupling_size_MHz": 1.62, "highest_NQR_line_MHz": 0.817}, "Er": {"Vzz_1e21_V_per_m2": null}, "H1": {"Vzz_1e21_V_per_m2": 4.07, "asymmetry": 0.12, "isotope": "2H", "quadrupole_coupling_size_MHz": 0.281, "highest_NQR_line_MHz": 0.219}, "H2": {"Vzz_1e21_V_per_m2": 3.78, "asymmetry": 0.13, "isotope": "2H", "quadrupole_coupling_size_MHz": 0.261, "highest_NQR_line_MHz": 0.204}, "H3": {"Vzz_1e21_V_per_m2": 2.44, "asymmetry": 0.19, "isotope": "2H", "quadrupole_coupling_size_MHz": 0.168, "highest_NQR_line_MHz": 0.134}, "H4": {"Vzz_1e21_V_per_m2": 2.87, "asymmetry": 0.06, "isotope": "2H", "quadrupole_coupling_size_MHz": 0.198, "highest_NQR_line_MHz": 0.152}, "H5": {"Vzz_1e21_V_per_m2": 2.91, "asymmetry": 0.06, "isotope": "2H", "quadrupole_coupling_size_MHz": 0.201, "highest_NQR_line_MHz": 0.154}, "H6": {"Vzz_1e21_V_per_m2": 2.5, "asymmetry": 0.07, "isotope": "2H", "quadrupole_coupling_size_MHz": 0.173, "highest_NQR_line_MHz": 0.133}, "C1": {"Vzz_1e21_V_per_m2": 4.0, "asymmetry": 0.42}, "C2": {"Vzz_1e21_V_per_m2": 2.59, "asymmetry": 0.54}, "C3": {"Vzz_1e21_V_per_m2": 2.47, "asymmetry": 0.57}, "C4": {"Vzz_1e21_V_per_m2": 3.91, "asymmetry": 0.43}, "C5": {"Vzz_1e21_V_per_m2": 3.72, "asymmetry": 0.38}, "C6": {"Vzz_1e21_V_per_m2": 4.15, "asymmetry": 0.34}, "C7": {"Vzz_1e21_V_per_m2": 3.21, "asymmetry": 0.12}, "C8": {"Vzz_1e21_V_per_m2": 3.45, "asymmetry": 0.1}, "O1": {"Vzz_1e21_V_per_m2": -14.5, "asymmetry": 0.85, "isotope": "17O", "quadrupole_coupling_size_MHz": 8.99, "highest_NQR_line_MHz": 2.44}, "O2": {"Vzz_1e21_V_per_m2": -12.8, "asymmetry": 0.41, "isotope": "17O", "quadrupole_coupling_size_MHz": 7.95, "highest_NQR_line_MHz": 2.31}, "O3": {"Vzz_1e21_V_per_m2": -15.8, "asymmetry": 0.89, "isotope": "17O", "quadrupole_coupling_size_MHz": 9.75, "highest_NQR_line_MHz": 2.63}, "O4": {"Vzz_1e21_V_per_m2": -12.5, "asymmetry": 0.62, "isotope": "17O", "quadrupole_coupling_size_MHz": 7.75, "highest_NQR_line_MHz": 2.18}, "O5": {"Vzz_1e21_V_per_m2": -11.3, "asymmetry": 0.72, "isotope": "17O", "quadrupole_coupling_size_MHz": 6.97, "highest_NQR_line_MHz": 1.93}, "O6": {"Vzz_1e21_V_per_m2": -12.5, "asymmetry": 0.74, "isotope": "17O", "quadrupole_coupling_size_MHz": 7.75, "highest_NQR_line_MHz": 2.14}}}, "ground_state": {"method": "r²SCAN+rVV10", "program": "our DFT code", "energy_above_hull_meV_per_atom": 131, "magnetic_order_without_4f_moments": "none"}, "notes_on_the_results": {"notes": ["In 10²¹ V/m², Vzz comes out as −7.56 (asymmetry 0.73) at Er. That isn't given as a value, since the 4f electrons are frozen as a round shell, which leaves out their own gradient.", "Where the asymmetry is near 1, Vzz's sign and axis say little."]}, "run_times": {"this_property": ["Our DFT code, r²SCAN+rVV10 single point with electric field gradients (76 atoms, 60 k-points): 51 s on 16 vCPUs (AMD EPYC)."]}}